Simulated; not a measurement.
{"formula": "FeCo6Ga", "space_group": "P-6m2", "property": "Bader charges", "method": {"name": "r²SCAN, with Bader's analysis of the density", "program": "our DFT code", "known_error": "In our tests on over 100 crystals, our DFT code's and VASP's mean charges of an element differed by 0.01 e in the median, and by about 0.3 e at most, in perchlorates, where our DFT code's match a calculation with all the electrons."}, "notes": ["A Bader charge is not an oxidation state: in a salt it's usually smaller, and in an alloy it also counts how the atoms share the space.", "Our own script averages the atoms' charges, and gives any maximum of the density on a bond between two like atoms of a non-metal or metalloid to those atoms.", "Electrons between the atoms, as in an electride, count as an atom's unless the density has a maximum there.", "The remaining notes are on the crystal's structure and ground state.", "r²SCAN puts the magnetic metals Cr, Fe and Co too low in energy beside many of their compounds, so one that has been made can seem unstable, most of all where that element is among its competing phases.", "r²SCAN can give a metal moments that are too large, or that the real one lacks, and can choose the wrong order."], "values": {"mean_charges_e": {"Fe": 0.29, "Co": -0.07, "Ga": 0.1}, "mean_basin_volumes_Å3": {"Fe": 10.7, "Co": 11.2, "Ga": 11.8}}, "structure": {"cell": {"a": 5.024, "c": 4.1}, "sites": [["Fe", "1a", 0, 0, 0], ["Co", "3j", 0.5023, 0.4977, 0], ["Co", "3k", 0.8322, 0.1678, 0.5], ["Ga", "1d", "1/3", "2/3", 0.5]], "relaxed_in": "r²SCAN", "starting_structure": "a calculated one from the Alexandria database"}, "ground_state": {"method": "r²SCAN", "program": "our DFT code", "energy_above_hull_meV_per_atom": 152, "magnetic_order": "ferromagnetic"}, "run_times": {"this_property": ["Our DFT code, r²SCAN single point with Bader charges (8 atoms, 1,200 k-points, spin-polarised): 2.2 min on 4 vCPUs (AMD EPYC)."]}}